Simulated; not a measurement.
{"property": "binding of a point defect to a dislocation", "host": "GaP", "host_structure": "zinc-blende", "dislocation": "30° Shockley partial", "burgers_vector": "1/6⟨112⟩, 2.23 Å long", "line": "⟨110⟩", "glide_plane": "{111}", "core": "Ga core", "form": "glide set, with its core atoms paired along the line", "defect": "Ge in place of P", "series": ["Substitutes for P, and its vacancy, at the 30° Shockley partial (Ga core) in GaP, by defect", "Ge in place of P at the dislocations of GaP, by dislocation"], "definition": "The defect's energy in the perfect crystal less that at its best place found at the core, each over the same cell without it, so that a positive value means attraction. The defect is defined by the atoms added and removed, and may take any shape. The main value has the Fermi level at the middle of each method's own gap, and on each side the charge that HSE06 makes stable there, among those found. The cores' own bands keep their filling.", "cell": "A periodic cell of 576 atoms, 15.4 Å long along the line, has two straight dislocations of opposite sign, joined by a ribbon of intrinsic stacking fault. Each lies 19 Å from the nearest other, and the cell was strained to cancel its mean stress, except along the line. The two cores are chemically unlike, and can carry opposite charges, which shifts each one's electrostatic potential. One dislocation takes the defect.", "method": "Plane-wave PAW DFT in our DFT code, at 0 K, with no vibrations or spin–orbit coupling. Every run has a cutoff of 330 eV (the middle of its fade, and below the program's default for many elements) and Gaussian smearing of 0.01 eV. r²SCAN relaxed the structures, at its own lattice. The values in HSE06 and a dielectric-dependent r²SCAN hybrid (10.7% exact exchange, which is 1/ε∞ in r²SCAN) are single points on those. Each supercell's energy follows our DFT code's search for lower electronic states, magnetic ones included. The reference is a perfect supercell of 576 atoms with the same length along the line. Forces are under 0.02 eV/Å, at the k-point (¼, ¼, ¼). Charged cells have Kumagai and Oba's correction, with r²SCAN's static permittivity (a mean of 11.4), and the two cells are aligned by the potential at the atoms farthest from the cores. A charge counts only where our own test finds its carriers bound to the defect, and not spread through the cell or along a core. A carrier that only a hybrid's own relaxation would trap is missed.", "search": "At the core the learned potential PET-MAD made 68 relaxations, from unlike sites and from random leaps. At each charge of the main search another learned potential relaxed 48 starts. DFT relaxed 25 structures: the lowest of those and some sites picked for their strain or bonding, and at other charges its own lowest and some with a bond opened. The perfect crystal was searched likewise, with 5 in DFT.", "known_errors": "This kind of calculation missed its small check against measurements. In Si, r²SCAN binds neutral O 44% and neutral B 90% more strongly than measured, and neutral Au 53% more weakly, though measurements average over sites. A weaker check of sites, mostly against images of nitride alloys, passed with 9 of 10: in eight cases in GaN, AlN and diamond (four from one experiment) r²SCAN puts the solute on the observed side of the core, as its size alone would, and in GaN it picks the dislocation that gathers more Al, but not the one that gathers more Mg. Binding energies in other hosts, and the charge levels, are unchecked. In 15 repeats, a cell with 1.8 times the atoms changed r²SCAN's binding by 0.025 eV (3%) on average, and by up to 0.08 eV (20%) for a charged dopant in GaAs. In 5, a longer line changed it by 0.016 eV (1%) on average. In 29 random cases, two searches from different seeds, one twice as wide and neither with exchanges of atoms, gave main values within 0.05 eV in 25. For a vacancy and an interstitial in SiC they differed by 0.6 and 0.7 eV (19 and 66%). In 6 cases the energy at some charge differed by over 0.1 eV, so the other charges and the levels are less sure. On 67 bindings in 14 semiconductors, r²SCAN in VASP differed by 0.024 eV (2%) on average, and at most by 0.18 eV (43%), for Cu in InP. That leaves out five in which VASP ended in another spin state, and those in which it gave no value. In 58 tests of r²SCAN, PBEsol and RPBE on small cells, these settings gave forces within 0.5% of those at 600 eV with the default cores.", "doubts": ["A charged defect's binding here includes the electrostatic potential of a charged line, which depends on the distance to the other core, and in a real crystal on its screening."], "charge": {"at_the_core": -1, "in_the_perfect_crystal": -1}, "binding_energy_eV": {"r²SCAN": 0.18, "HSE06": 0.2, "dielectric-dependent r²SCAN hybrid": 0.19}, "agreement": "All find attraction. They span 0.02 eV, or 11% of their mean size.", "by_charge": {"+3": {"r²SCAN at the core": "4 Ga at 2.33–2.49 Å, 0.0 μB, but not stable while the clean core is neutral, so the core itself may hold these carriers", "r²SCAN in the perfect crystal": "leaves holes in a band"}, "+2": {"r²SCAN at the core": "4 Ga at 2.33–2.48 Å, 1.0 μB, but not stable while the clean core is neutral, so the core itself may hold these carriers", "r²SCAN in the perfect crystal": "not calculated"}, "+1": {"r²SCAN at the core": "4 Ga at 2.33–2.48 Å, 0.0 μB", "r²SCAN in the perfect crystal": "4 Ga at 2.38–2.45 Å, 0.0 μB", "binding_eV": {"r²SCAN": 1.54}}, "0": {"r²SCAN at the core": "4 Ga at 2.36–2.44 Å, 1.0 μB", "r²SCAN in the perfect crystal": "4 Ga at 2.38–2.43 Å, 1.0 μB", "binding_eV": {"r²SCAN": 0.6}}, "−1": {"r²SCAN at the core": "4 Ga at 2.36–2.45 Å, 0.0 μB", "r²SCAN in the perfect crystal": "4 Ga at 2.37 Å, 0.0 μB", "binding_eV": {"r²SCAN": 0.18, "HSE06": 0.2}}}, "charge_levels": {"about": "Transitions between the charges that count, in eV above the perfect crystal's valence edge, so with no shallow, hydrogen-like ones. HSE06 has only the charges that r²SCAN makes stable, or nearly so, in or near its gap, at the core or in the crystal. The core's are given only within the window in which the clean core stays neutral, as judged by the clean array's bands and by opening a bond to trap two carriers.", "r²SCAN": {"crystal's_gap": 1.85, "in_the_perfect_crystal": {"0/−1": 0.12}, "window": [0.42, 1.47], "at_the_core": {"+1/−1": 0.72}, "binding_eV_with_the_Fermi_level_at_the_window's_ends": [0.79, 0.18]}, "HSE06": {"crystal's_gap": 2.23, "in_the_perfect_crystal": {"0/−1": 0.22}, "window": [0.71, 1.96], "at_the_core": {"+1/−1": 1.02}, "binding_eV_with_the_Fermi_level_at_the_window's_ends": [0.83, 0.2]}}, "by_place": {"about": "r²SCAN's binding at each unlike place that it relaxed, with the charge −1 there and in the perfect crystal. It leaves out 1 where the defect didn't hold that charge or the other dislocation changed, which may be lower.", "columns": ["x from the core's middle (Å)", "y", "the clean site's volume (% over the crystal's)", "nearest atoms", "binding (eV)"], "rows": [[-0.4, -3.3, 4.5, "4 Ga at 2.36–2.45 Å", 0.18], [-0.5, -3.3, 5.6, "4 Ga at 2.36–2.45 Å", 0.17], [8.5, -9.8, 0.0, "4 Ga at 2.37–2.38 Å", 0.02, "between the dislocations"], [1.9, -0.2, 8.5, "4 Ga at 2.38–2.43 Å", -0.09], [-1.0, 6.2, -2.5, "4 Ga at 2.34–2.36 Å", -0.29], [2.2, -0.3, 0.2, "4 Ga at 2.35–2.39 Å", -0.3], [-2.0, -0.3, -0.6, "4 Ga at 2.35–2.38 Å", -0.34]]}, "structures_in_r²SCAN": {"about": "Of the main states. Atoms are given in Å from the guest, with z along the line, and at the core y normal to {111}. The crystal's nearest neighbours are 2.36 Å apart. A Löwdin charge depends on its basis, and suits only a comparison of the two places.", "clean_core": {"period_ang": 7.71, "in_7.71_ang_of_line": {"rings_of_3_4_5_or_7_atoms": {"5": 3}, "atoms_without_their_four_usual_neighbours": {"Ga bonded to 1 Ga and 3 P": 2}}, "shortest_and_longest_bonds_ang": {"Ga–P": [2.32, 2.46], "Ga–Ga": [2.48, 2.48]}, "least_and_greatest_bond_angle_deg": [88, 128]}, "at_the_core": {"ang_from_the_core's_middle": 3.3, "side": "away from the extra half-plane (stretched)", "clean_site's_Voronoi_volume_percent_over_the_crystal's": 4.5, "clean_site's_neighbours": {"Ga": 4}, "electron's_potential_energy_at_the_clean_site_over_the_far_atoms'_eV": 0.0, "nearest_atoms": "4 Ga at 2.36–2.45 Å", "ang_off_its_site": 0.03, "host_atoms_that_moved_over_0.3_bonds": 0, "Lowdin_charge_e": -0.17, "moment_added_to_the_cell_muB": 0.0, "charge_correction_eV": 0.06, "atoms": ["Ge 0.00 0.00 0.00", "Ga -1.23 0.75 1.87", "Ga -0.03 -2.41 0.10", "Ga 2.28 0.70 0.46", "Ga -1.24 0.73 -1.98", "P -1.41 3.10 1.52", "P 3.42 -0.12 -1.48", "P -0.03 -0.01 -3.85", "P 1.09 -3.27 -1.78", "P -0.03 -0.02 3.89", "P -3.48 -0.08 1.84", "P -2.28 -3.26 0.02", "P 1.08 -3.26 2.08", "P -3.48 -0.10 -2.04", "Ga 0.56 4.03 0.52", "P 2.63 3.03 0.87", "Ga 2.24 0.71 -3.38", "P 3.40 -0.11 2.40", "P -1.58 3.05 -2.36"]}, "in_the_perfect_crystal": {"nearest_atoms": "4 Ga at 2.37 Å", "ang_off_its_site": 0.0, "host_atoms_that_moved_over_0.3_bonds": 0, "Lowdin_charge_e": -0.18, "moment_added_to_the_cell_muB": 0.0, "charge_correction_eV": 0.07, "atoms": ["Ge 0.00 0.00 0.00", "Ga -1.12 0.79 -1.94", "Ga -1.12 0.79 1.94", "Ga 2.24 0.79 0.00", "Ga 0.00 -2.37 0.00", "P -0.01 0.01 -3.87", "P -0.01 0.01 3.87", "P 2.25 3.16 0.00", "P -2.23 -3.17 0.00", "P 3.37 0.01 1.93", "P 3.37 0.01 -1.93", "P -1.13 3.16 1.95", "P -3.36 0.01 -1.95", "P -1.13 3.16 -1.95", "P -3.36 0.01 1.95", "P 1.12 -3.18 -1.93", "P 1.12 -3.18 1.93"]}}, "run_times": ["r²SCAN relaxation of the host alone in the dipole's cell, with a search for lower electronic states, in our DFT code (576 atoms): 46 s on one H200.", "a search of a defect's sites and shapes, with the learned potential PET-MAD, 2 runs (576 atoms): 170 to 349 s each on 16 vCPUs (AMD EPYC).", "r²SCAN relaxation of the defect in the dipole's cell, with a search for lower electronic states, in our DFT code, 25 runs (576 atoms): 42 to 126 s each on one H100.", "relaxations with a learned potential, and not DFT, 9 runs (576 atoms): 4 to 12 s each on one shared H100.", "r²SCAN relaxation of the host after the guest has left, in the dipole's cell, with a search for lower electronic states, in our DFT code (576 atoms): 69 s on one H100.", "HSE06 single point of the defect in the dipole's cell, with a search for lower electronic states, in our DFT code, 4 runs (576 atoms): 91 to 97 s each on one H100.", "HSE06 single point of the host alone in the dipole's cell, with a search for lower electronic states, in our DFT code (576 atoms): 86 s on one H100.", "r²SCAN relaxation of carriers that the clean core traps, in the dipole's cell, with a search for lower electronic states, in our DFT code, 2 runs (576 atoms): 43 to 76 s each on one H100.", "HSE06 single point of carriers that the clean core traps, in the dipole's cell, with a search for lower electronic states, in our DFT code (576 atoms): 87 s on one H100.", "dielectric-dependent r²SCAN hybrid single point of the defect in the dipole's cell, with a search for lower electronic states, in our DFT code (576 atoms): 117 s on one H100.", "dielectric-dependent r²SCAN hybrid single point of the host alone in the dipole's cell, with a search for lower electronic states, in our DFT code (576 atoms): 116 s on one H200.", "r²SCAN relaxation of the host alone in the perfect supercell, with a search for lower electronic states, in our DFT code (576 atoms): 35 s on one H200.", "r²SCAN relaxation of the defect in the perfect supercell, with a search for lower electronic states, in our DFT code, 4 runs (576 atoms): 44 to 85 s each on one H200.", "r²SCAN relaxation of the defect in the perfect supercell, with a search for lower electronic states, in our DFT code (576 atoms): 72 s on one H100.", "HSE06 single point of the defect in the perfect supercell, with a search for lower electronic states, in our DFT code, 3 runs (576 atoms): 83 to 240 s each on one H200.", "HSE06 single point of the host alone in the perfect supercell, with a search for lower electronic states, in our DFT code (576 atoms): 79 s on one H200.", "dielectric-dependent r²SCAN hybrid single point of the defect in the perfect supercell, with a search for lower electronic states, in our DFT code (576 atoms): 116 s on one H200.", "dielectric-dependent r²SCAN hybrid single point of the host alone in the perfect supercell, with a search for lower electronic states, in our DFT code (576 atoms): 112 s on one H200."]}